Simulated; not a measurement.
{"formula": "Hf3Zr3MnTe2", "space_group": "P-62m", "property": "Bader charges", "method": {"name": "r²SCAN, with Bader's analysis of the density", "program": "our DFT code", "known_error": "In our tests on over 100 crystals, our DFT code's and VASP's mean charges of an element differed by 0.01 e in the median, and by about 0.3 e at most, in perchlorates, where our DFT code's match a calculation with all the electrons."}, "notes": ["A Bader charge is not an oxidation state: in a salt it's usually smaller, and in an alloy it also counts how the atoms share the space.", "Our own script averages the atoms' charges, and gives any maximum of the density on a bond between two like atoms of a non-metal or metalloid to those atoms.", "Electrons between the atoms, as in an electride, count as an atom's unless the density has a maximum there.", "The values leave out spin–orbit coupling.", "The remaining notes are on the crystal's structure and ground state.", "r²SCAN can give a metal moments that are too large, or that the real one lacks, and can choose the wrong order."], "caution": "The crystal's structure or ground state is in some doubt; see the notes after the results.", "values": {"mean_charges_e": {"Hf": 0.78, "Zr": 0.91, "Mn": -1.67, "Te": -1.7}, "mean_basin_volumes_Å3": {"Hf": 19.4, "Zr": 17.3, "Mn": 20.9, "Te": 29.5}}, "structure": {"cell": {"a": 7.752, "c": 3.655}, "sites": [["Hf", "3f", 0.4022, 0, 0], ["Zr", "3g", 0.7564, 0, 0.5], ["Mn", "1a", 0, 0, 0], ["Te", "2d", "1/3", "2/3", 0.5]], "relaxed_in": "r²SCAN", "starting_structure": "a calculated one from the Open Quantum Materials Database"}, "ground_state": {"method": "r²SCAN", "program": "our DFT code", "energy_above_hull_meV_per_atom": 99, "magnetic_order": "ferromagnetic"}, "notes_on_the_results": {"notes": ["The remaining notes are on the crystal's structure and ground state.", "Another structure of this formula, one from OQMD in space group P-62m too but with its atoms arranged differently, lies 94 meV per atom below the crystal."]}, "run_times": {"this_property": ["Our DFT code, r²SCAN single point with Bader charges (9 atoms, 672 k-points, spin-polarised): 7.6 min on 4 vCPUs (Intel Xeon)."]}}